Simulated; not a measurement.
{"formula": "NiAuSn2", "space_group": "Pmmn", "property": "optical response and colour of a metal", "method": {"name": "r²SCAN", "program": "dft", "known_error": "In our tests on 21 metals, its reflectance near 633 nm missed the measured one by 4 percentage points in the median, but by 19 to 28 in copper, TiN and AuAl₂, and in an earlier test by 38 in VN."}, "notes": ["The spectrum is that of independent particles, without local fields or spin–orbit coupling. The free electrons' damping isn't calculated, but taken as 0.1 eV. The transitions between bands are smeared by 0.1 eV, and their lifetimes, which would smooth peaks and dips, are left out.", "A reflectance is a flat surface's at normal incidence, and the colour is that of its mirror reflection in daylight. They and ε are means over polarisations. The film is free-standing and has that mean ε, and the sunlight is AM1.5G. The sphere is far smaller than the wavelength, and a value for a range is a mean over photon energy.", "r²SCAN puts the filled d bands of Au too high, so any transitions from them begin too low, in a true metal by some tenths of an eV.", "The lowest plasmon is taken as the first energy at which ε₁ rises through zero with an ε₂ under 2, or under 5 if that zero is sharp. The strongest peak of energy loss can lie far higher. Over 8 eV ε₁ often grazes zero, so the plasmon can be many eV wide, and another zero could have counted. Its energy hasn't been tested against measurement."], "values": {"unscreened_plasma_energy_of_free_electrons_eV": 5.89, "least_unscreened_plasma_energy_over_polarisations_eV": 5.25, "polarisation_of_plasmon_and_onset": "along a", "lowest_plasmon_eV": 13.59, "interband_onset_eV": null, "reflectance_percent": {"450 nm": 61, "550 nm": 64, "633 nm": 66, "650 nm": 67}, "permittivity_at_633_nm": {"ε1": -11, "ε2": 20}, "interband_ε2": {"0.5 eV": 71, "0.75 eV": 58, "1 eV": 48, "1.25 eV": 37, "1.5 eV": 26, "2 eV": 19, "3 eV": 12, "5 eV": 6.0}, "plasmonic_quality_−ε1/ε2_at_633_nm": 0.57, "colour_CIELAB": {"L*": 84, "a*": 1, "b*": 3, "C*": 3}, "sunlight_absorbed_by_an_opaque_piece_percent": 30, "daylight_through_a_10_nm_film_percent": 22, "width_of_hyperbolic_range_eV": 0.0, "absorption_of_a_small_sphere_in_water_um2_per_um3": {"400 to 700 nm": 16, "700 to 1350 nm": 3.5}, "mean_interband_ε2_from_800_to_2500_nm": 47}, "structure": {"origin_choice": 2, "cell": {"a": 3.981, "b": 4.488, "c": 8.971}, "sites": [["Ni", "2a", 0.25, 0.25, 0.1667], ["Au", "2b", 0.25, 0.75, 0.3355], ["Sn", "2b", 0.25, 0.75, 0.0227], ["Sn", "2b", 0.25, 0.75, 0.6403]], "relaxed_in": "r²SCAN", "starting_structure": "a calculated one from the Alexandria database"}, "ground_state": {"method": "r²SCAN", "program": "dft", "energy_above_hull_meV_per_atom": 76, "magnetic_order": "none"}, "notes_on_the_results": {"notes": ["The free electrons' plasma energy is 5.89 eV (6.2 along a, 6.1 along b and 5.2 along c). The plasmon is given for light polarised along a, where the crystal conducts best. With the transitions between bands, the lowest plasmon lies at 13.59 eV, where that polarisation's ε₁ rises through zero and ε₂, with the free electrons' part, is 1.1.", "For light polarised along a, the ε₂ of the transitions between bands is already over 1 at 0.3 eV, the lowest energy that is looked at, so no onset is given. A clear window, in which it stays under 1 just above the plasmon, is looked for only where the plasmon lies under 5 eV.", "At 633 nm, depending on the polarisation, it reflects 70% along a, 66% along b and 63% along c, a contrast of 6 points by the unrounded values.", "The absorption of a small sphere of it in water has no strong, clear peak between 0.5 and 5 eV, but rises to 88 μm² per μm³ by 5 eV. The sphere's plasmon needs ε₁ near −3.5 and a small ε₂.", "The remaining notes are on the crystal's structure and ground state.", "The crystal lies 76 meV per atom above another structure of this formula, one from the Materials Project in space group P-3m1."]}, "run_times": {"this_property": ["r²SCAN single point with independent-particle optics (8 atoms, 360 k-points, 180-point k-mesh for the optics, 125 bands, k·p interpolation between the k-points): 2.6 min on 4 vCPUs (Intel Xeon)."]}}